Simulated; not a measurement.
{"formula": "InAlP2", "space_group": "P-4m2", "property": "a dopant's or impurity's charge states, levels and formation energy", "of": {"defect": "Zr on In's site"}, "series": ["Guests on In's site in InAlP2 (P-4m2)", "Zr on In's site in different crystals"], "results": {"r²SCAN": {"method": {"name": "r²SCAN supercell at one k-point, searched from several starting structures in PBEsol, corrected for its size, and set against HSE06's band edges, with the energies of the states that are stable or nearly so from a larger supercell of 96 atoms", "program": "VASP 6.6.1 for the supercells and the alignment of the band edges, and our DFT code for the host's permittivities, gap in HSE06 and competing phases, with our own scripts for the search, the relaxations and the size correction", "known_error": "As it's run here, against 33 measured levels of 4d and 5d metals on a site (21 in Si or Ge), this method was 0.18 eV off on average, or 14% of the gap (35% at worst), and mostly too high, where guessing mid-gap is 26% off. Any that it didn't find in the gap (5) count as at its edge. That passed our mark. As it's run here, 16 levels of single donors were 0.12 eV from measured ones on average, or 39% of their mean depth. It gave no value for 4 more, which may be the harder ones. The tests of the method as it's run here weren't blind: the calculation, and our rules for which values count, were refined after results on those cases had been seen, though nothing was fitted to them. With earlier builds and no larger supercell, a blind test missed our pass mark on 20 donors, whose depths were 0.15 eV from measured ones on average (75% of the mean depth). Formation energies were checked only for 8 interstitial 3d metals in Si, and were 0.43 eV (16%) from measured ones on average, and mostly too low.", "formation_energies": "They are VASP's, all shifted by under 0.01 eV, which is our DFT code's difference from it on single points at a charge of +1, each with its own elements. That is because VASP's PAW files here are lighter."}, "values": {"host_band_gap_in_HSE06_eV": 2.27, "stable_charges": [1, 0], "further_charges_may_be_stable": true, "transition_levels": [{"charges": "+1/0", "rests_on": "the carrier's orbital in the distorted cell without it, which avoids self-interaction", "above_valence_band_eV": 1.43, "below_conduction_band_eV": 0.84, "kind": "electron localised at the defect"}], "formation_energy_with_fermi_level_at_valence_band_top_eV": {"+1": 1.01, "0": 2.44, "-1": 4.78, "-2": 7.54}, "formation_energy_with_fermi_level_in_mid_gap_eV": 2.14, "growth_for_these_energies": {"favours_the_defect": "most", "chemical_potentials_from_elements_at_0_K_eV": {"Zr": -2.99, "In": -0.62}, "in_equilibrium_with": ["the phases into which the crystal would decompose, in its place", "solid InP from the Materials Project", "solid ZrP from the Materials Project"]}, "unpaired_electrons": {"+1": 0, "0": 1}, "capture_of_a_carrier": {"charge_before": 0, "captures": "hole", "zero_phonon_line_eV": 1.43, "relaxation_energy_eV": 0.15, "mean_phonon_energy_meV": 40, "huang_rhys_factor": 3.6, "classical_barrier_to_nonradiative_capture_eV": 2.8, "emission_peak_if_radiative_eV": 1.28, "emission_width_at_300_K_eV": 0.22}}, "bader_charges": {"method": "Bader's partition of r²SCAN's density in our DFT code, on VASP's structures and spins, in units of e. They are usually much smaller than formal charges.", "by_the_cell's_charge": {"+1": {"guest": 1.9, "atom_that_it_replaces": 0.97, "nearest_neighbours": [{"element": "P", "count": 4, "mean_charge": -1.69, "in_the_perfect_crystal": -1.59}]}}}, "second_code": {"method": "Our DFT code repeated the stable states in r²SCAN as single points on VASP's structures and spins, with its own PAW files and its own energies of the elements. It then searched each for a lower electronic state, with the spin free and the atoms held. The structures, the band edges, any change in a larger supercell and any hydrogen-like estimate are taken from the first calculation, so those aren't checked. For a localised carrier only the closed shell at its structure was repeated, since its energy is taken from that.", "levels_above_valence_band": {"(+1/0)": {"VASP_eV": 1.43, "dft_eV": 1.44, "difference_as_percent_of_the_gap": 0.5}}, "formation_energy_from_the_elements_in_mid_gap": {"VASP_eV": -0.23, "dft_eV": -0.23, "difference_as_percent": -0.9}, "search_by_charge": {"+1": "It found no state more than 0.05 eV lower."}}}, "HSE06": {"method": {"name": "HSE06 supercell at one k-point, with the atoms relaxed from where r²SCAN left them after a search in PBEsol, and corrected for its size, with r²SCAN's changes of energy in a larger supercell of 96 atoms", "program": "Our DFT code, after the semilocal runs in VASP 6.6.1, with our own scripts for the search, the relaxations and the size correction", "known_error": "As it's run here, against 33 measured levels of 4d and 5d metals on a site (21 in Si or Ge), this method was 0.12 eV off on average, or 10% of the gap (32% at worst), and mostly too high, where guessing mid-gap is 26% off. Any that it didn't find in the gap (6) count as at its edge. That passed our mark. As it's run here, 19 levels of single donors were 0.10 eV from measured ones on average, or 32% of their mean depth. It gave no value for 1 more, which may be the harder ones. The tests of the method as it's run here weren't blind: the calculation, and our rules for which values count, were refined after results on those cases had been seen, though nothing was fitted to them. With an earlier build of VASP, no larger supercell and the atoms held, a blind test missed our pass mark on 20 donors, whose depths were 0.13 eV from measured ones on average (59% of the mean depth)."}, "values": {"host_band_gap_eV": 2.27, "stable_charges": [1, 0, -1], "further_charges_may_be_stable": true, "transition_levels": [{"charges": "+1/0", "above_valence_band_eV": 1.47, "below_conduction_band_eV": 0.79}, {"charges": "0/-1", "above_valence_band_eV": 2.26, "below_conduction_band_eV": 0.01}], "capture_of_a_carrier": {"charge_before": 0, "captures": "hole", "zero_phonon_line_eV": 1.47, "relaxation_energy_eV": 0.16, "mean_phonon_energy_meV": 41, "huang_rhys_factor": 3.9, "classical_barrier_to_nonradiative_capture_eV": 2.71, "emission_peak_if_radiative_eV": 1.31, "emission_width_at_300_K_eV": 0.23}}}, "DD-RSH-CAM": {"method": {"name": "DD-RSH-CAM supercell at one k-point, with the atoms relaxed from where r²SCAN left them after a search in PBEsol, and corrected for its size, with r²SCAN's changes of energy in a larger supercell of 96 atoms", "program": "Our DFT code, after the semilocal runs in VASP 6.6.1, with our own scripts for the search, the relaxations and the size correction", "known_error": "As it's run here, against 31 measured levels of 4d and 5d metals on a site (21 in Si or Ge), this method was 0.17 eV off on average, or 13% of the gap (32% at worst), and mostly too high, where guessing mid-gap is 25% off. Any that it didn't find in the gap (6) count as at its edge. That passed our mark. It gave no value for 2 more. As it's run here, 20 levels of single donors were 0.15 eV from measured ones on average, or 50% of their mean depth, and mostly too deep. The tests of the method as it's run here weren't blind: the calculation, and our rules for which values count, were refined after results on those cases had been seen, though nothing was fitted to them. With an earlier build of VASP, no larger supercell and the atoms held, a blind test missed our pass mark on 17 donors, whose depths were 0.19 eV from measured ones on average (79% of the mean depth)."}, "values": {"host_band_gap_eV": 2.38, "stable_charges": [1, 0, -1], "further_charges_may_be_stable": true, "transition_levels": [{"charges": "+1/0", "above_valence_band_eV": 1.55, "below_conduction_band_eV": 0.83}, {"charges": "0/-1", "above_valence_band_eV": 2.32, "below_conduction_band_eV": 0.05}], "capture_of_a_carrier": {"charge_before": 0, "captures": "hole", "zero_phonon_line_eV": 1.55, "relaxation_energy_eV": 0.17, "mean_phonon_energy_meV": 42, "huang_rhys_factor": 4.0, "classical_barrier_to_nonradiative_capture_eV": 2.85, "emission_peak_if_radiative_eV": 1.38, "emission_width_at_300_K_eV": 0.24}}}}, "agreement": "The functionals r²SCAN, HSE06 and DD-RSH-CAM agree that this defect can turn positive (a donor level), but not on whether it can also turn negative (an acceptor level): in r²SCAN it is stable at a charge of +1 and 0; in HSE06 and DD-RSH-CAM at +1, 0 and −1. A level counts here however deep it is, and needn't dope the crystal. Further charges may be stable in each. Of the levels that can be compared, (0/−1) differs most: HSE06 and DD-RSH-CAM put it 100% and 97% of the way up their gaps, and differ by 3% of the gap. These results aren't independent: the hybrids start from r²SCAN's structures and spins, or from each other's, and try no other charge, and r²SCAN takes HSE06's band edges.", "formation_energy_from_the_elements_in_mid_gap": {"about": "The guest comes from its element at 0 K, and any atom that it replaces returns to its own, so no compound limits their chemical potentials. The Fermi level is in the middle of HSE06's gap, and each method has its own lowest charge there. The elements have r²SCAN's structures and magnetic orders in each method, but for weak moments and moves worth under 0.05 eV, and any change that r²SCAN found in a larger supercell is added in each. Unless it's noted otherwise, the r²SCAN and rev-vdW-DF2 values are VASP's, shifted by our DFT code's difference from it on single points in r²SCAN. The HSE06 value comes from the same code and supercells as its levels, with no dispersion forces. The rev-vdW-DF2 value comes from single points in VASP on r²SCAN's structures and spins, at each charge within 0.5 eV of the lowest in r²SCAN. HSE06's and rev-vdW-DF2's formation energies haven't been checked against measurements. HSE06's value rests on elemental Zr, and a hybrid is poorly suited to a metal with partly filled d bands.", "r²SCAN": {"program": "VASP, shifted towards our DFT code", "charge": 1, "energy_eV": -0.23}, "HSE06": {"program": "our DFT code", "charge": 1, "energy_eV": -0.19, "by_charge_with_fermi_level_at_valence_band_top_eV": {"+1": -1.32, "0": 0.15, "−1": 2.41}}, "rev-vdW-DF2": {"program": "VASP, shifted towards our DFT code", "charge": 1, "energy_eV": -0.14}, "agreement": {"on_the_sign": "they agree", "spread_eV": 0.09, "spread_as_percent_of_the_mean_size": 48}}, "explaining_quantities": {"about": "These are for the first supercell, and the charges that came out stable, except those whose energy is only an estimate. Each functional relaxes from the last one's structure, and stops once it's predicted to gain under 8 meV more (16 in r²SCAN, after its first step), so distances may be a few hundredths of an Å off its own minimum, or still the last one's. One k-point can split bonds that should be equal, by as much as 6% for a soft centre in a narrow gap, and so a splitting of that size doesn't show a real distortion. A guest's move off its site may be false too. Orbitals are Kohn–Sham ones at the supercell's one k-point, which misses the band edges, and count from that functional's own valence-band top with no correction for the cell's charge, so they aren't transition levels. The nearest atoms needn't all be bonded.", "host_band_edges_on_r²SCAN's_structure_with_the_mean_potentials_aligned": {"r²SCAN": {"valence_band_top_eV": 0.0, "conduction_band_bottom_eV": 1.92}, "HSE06": {"valence_band_top_eV": -0.27, "conduction_band_bottom_eV": 2.0}}, "host_static_permittivity_in_r²SCAN_principal_values": [10.9, 10.9, 11.0], "r²SCAN": {"moments_and_shares": "within VASP's atomic spheres", "nearest_atoms_of_the_replaced_atom_Å": {"P": [2.54, 2.54, 2.54, 2.54]}, "by_charge": {"+1": {"nearest_atoms_Å": {"P": [2.55, 2.55, 2.55, 2.55]}, "guest_off_its_site_Å": 0.02, "largest_move_of_a_host_atom_Å": 0.05, "the_cell's_moment_μB": 0, "highest_filled_orbital": {"eV": -0.43, "percent_on_the_guest": 1}, "lowest_empty_orbital": {"eV": 1.49, "percent_on_the_guest": 83}}, "0": {"nearest_atoms_Å": {"P": [2.55, 2.55, 2.55, 2.56]}, "guest_off_its_site_Å": 0.02, "largest_move_of_a_host_atom_Å": 0.06, "percent_of_the_trapped_carrier_on_the_guest": 84}}}, "HSE06": {"moments_and_shares": "Hirshfeld's and Voronoi's, in our DFT code", "nearest_atoms_of_the_replaced_atom_Å": {"P": [2.54, 2.54, 2.54, 2.54]}, "by_charge": {"+1": {"nearest_atoms_Å": {"P": [2.53, 2.53, 2.53, 2.53]}, "guest_off_its_site_Å": 0.02, "largest_move_of_a_host_atom_Å": 0.05, "the_cell's_moment_μB": 0, "highest_filled_orbital": {"eV": -0.46, "percent_on_the_guest": 0}, "lowest_empty_orbital": {"eV": 1.99, "percent_on_the_guest": 47}}, "0": {"no_atom_moved_in_this_functional": true, "nearest_atoms_Å": {"P": [2.55, 2.55, 2.55, 2.56]}, "guest_off_its_site_Å": 0.02, "largest_move_of_a_host_atom_Å": 0.06, "the_cell's_moment_μB": 1, "moment_on_the_guest_μB": 0.7, "highest_filled_orbital": {"eV": 1.25, "percent_on_the_guest": 60}, "lowest_empty_orbital": {"eV": 2.35, "percent_on_the_guest": 33}}, "-1": {"nearest_atoms_Å": {"P": [2.54, 2.54, 2.55, 2.55]}, "guest_off_its_site_Å": 0.01, "largest_move_of_a_host_atom_Å": 0.07, "the_cell's_moment_μB": 2, "moment_on_the_guest_μB": 1.15, "highest_filled_orbital": {"eV": 1.89, "percent_on_the_guest": 45}, "lowest_empty_orbital": {"eV": 2.45, "percent_on_the_guest": 9}}}}, "DD-RSH-CAM": {"moments_and_shares": "Hirshfeld's and Voronoi's, in our DFT code", "nearest_atoms_of_the_replaced_atom_Å": {"P": [2.54, 2.54, 2.54, 2.54]}, "by_charge": {"+1": {"nearest_atoms_Å": {"P": [2.52, 2.52, 2.52, 2.52]}, "guest_off_its_site_Å": 0.02, "largest_move_of_a_host_atom_Å": 0.04, "the_cell's_moment_μB": 0, "highest_filled_orbital": {"eV": -0.45, "percent_on_the_guest": 0}, "lowest_empty_orbital": {"eV": 2.16, "percent_on_the_guest": 48}}, "0": {"no_atom_moved_in_this_functional": true, "nearest_atoms_Å": {"P": [2.55, 2.55, 2.56, 2.56]}, "guest_off_its_site_Å": 0.02, "largest_move_of_a_host_atom_Å": 0.06, "the_cell's_moment_μB": 1, "moment_on_the_guest_μB": 0.7, "highest_filled_orbital": {"eV": 1.2, "percent_on_the_guest": 60}, "lowest_empty_orbital": {"eV": 2.49, "percent_on_the_guest": 29}}, "-1": {"nearest_atoms_Å": {"P": [2.54, 2.55, 2.56, 2.56]}, "guest_off_its_site_Å": 0.01, "largest_move_of_a_host_atom_Å": 0.07, "the_cell's_moment_μB": 2, "moment_on_the_guest_μB": 1.15, "highest_filled_orbital": {"eV": 1.86, "percent_on_the_guest": 45}, "lowest_empty_orbital": {"eV": 2.58, "percent_on_the_guest": 9}}}}}, "structure": {"host": {"relaxed_in": "r²SCAN", "relaxed_by": "our DFT code", "cell": {"a": 4.016, "c": 5.694}, "sites": [["In", "1a", 0, 0, 0], ["Al", "1c", 0.5, 0.5, 0.5], ["P", "2g", 0, 0.5, 0.2724]], "starting_structure": "a calculated one, made by putting other elements into a structure from the Materials Project or the Crystallography Open Database and relaxing it with the learned potential PET-OMat"}, "defect_in_r²SCAN": {"supercell_vectors_Å": [[-4.016, -8.033, -5.694], [4.016, -8.033, 5.694], [-8.033, 4.016, 5.694]], "the_16_nearest_atoms_from_the_guest_by_charge_Å": {"+1": [["P", 0.0, -2.02, 1.55], ["P", -0.01, 2.02, 1.55], ["P", 1.99, 0.01, -1.59], ["P", -1.99, 0.0, -1.6], ["In", 4.02, 0.01, 0.02], ["In", -4.03, 0.0, 0.0], ["Al", 2.04, 2.01, 2.85], ["In", 0.0, -4.04, -0.06], ["Al", -2.04, -2.01, 2.85], ["Al", 2.04, -2.01, 2.85], ["In", 0.02, 4.04, -0.05], ["Al", -2.05, 2.01, 2.86], ["Al", 2.0, -2.03, -2.89], ["Al", -1.99, 2.04, -2.9], ["Al", -2.0, -2.04, -2.9], ["Al", 2.01, 2.04, -2.89]], "0": [["P", -0.01, -2.0, 1.58], ["P", -0.01, 2.0, 1.58], ["P", 1.98, 0.01, -1.61], ["P", -1.98, -0.01, -1.62], ["In", 3.97, 0.01, 0.0], ["In", -0.01, -3.98, -0.02], ["In", -3.98, 0.0, -0.02], ["In", 0.01, 3.98, -0.03], ["Al", 2.01, -2.02, 2.86], ["Al", 2.01, 2.03, 2.86], ["Al", -2.03, 2.02, 2.85], ["Al", -2.03, -2.02, 2.86], ["Al", 2.01, -2.01, -2.89], ["Al", -2.01, 2.02, -2.89], ["Al", -2.02, -2.02, -2.89], ["Al", 2.02, 2.02, -2.89]]}}}, "notes": {"on all the methods": ["Charges from +1 to −3 were calculated, in a supercell of 48 atoms whose images lie 10.6 Å apart. There, at one mean-value k-point, away from Γ, VASP relaxed 32 defect structures with PBEsol, and then, with r²SCAN, the best at each charge that the defect held. A relaxation stops, often at its first step in the second functional, once it is predicted to gain under 4 meV more in the first or 8 meV in the second (16 after its first step), and that gain is counted. One that runs out of steps may have up to 50 meV left. The size correction (after Kumagai and Oba) uses a static permittivity of 10.9 to 11.0 by axis. Of the structures in PBEsol, 12 began from random distortions, at charges of +1, 0 and −1. Where PBEsol left other forms near the best there, the lowest few were relaxed in r²SCAN too. That stage found no clearly lower state that is counted.", "Only the nearest neighbours are listed, so longer bonds may be left out.", "Every value leaves out spin–orbit coupling, which in r²SCAN narrows the host's gap by 0.05 eV (3%).", "The host was relaxed with its symmetry kept. On a coarser k-mesh that both codes took, VASP's gap with the supercell's PAW files differs from our DFT code's in HSE06 by +0.003 eV (+0.1%), and in DD-RSH-CAM by +0.011 eV (+0.5%).", "DD-RSH-CAM's share of exact exchange comes from the electronic permittivity in r²SCAN, and wasn't made self-consistent. Fitted to the screening in the random-phase approximation on r²SCAN's bands, its inverse range is 1.22 Å⁻¹.", "The search can still miss a lower structure. In 91 settled defects of a random sample, twelve further random starting structures at each charge that they held lowered the least energy at some Fermi level by over 0.1 eV in 11, in r²SCAN's first supercell. The median of those falls was 0.4 eV (17% of the gap), and the largest 1.9 eV. Counting unstable charges too, 27 of 424 states fell by over 0.1 eV. This record's values include no such further random structures.", "To scale any error here, 0.1 eV is 4.4% of this crystal's gap in HSE06. The tests and other runs of ours that the methods' notes cite mostly used earlier builds of the programs."], "on r²SCAN": ["Aligned by the mean electrostatic potential, HSE06's valence-band top lies 0.27 eV below r²SCAN's, and its conduction-band bottom 0.08 eV above r²SCAN's, whose gap is 1.92 eV with the supercell's settings. Unless it is said below, a deep level stays put while those edges move, so its depth changes by that edge's shift.", "With r²SCAN, VASP also relaxed the states that are stable or nearly so in a larger supercell, of 96 atoms whose images lie 13.9 Å apart, and corrected them likewise. That changed their energies by +0.06 eV at +1, +0.06 eV at 0, +0.08 eV at 0 with the electron trapped and +0.09 eV at −1. The results include those changes, while the structures and the relaxation that follows a capture are the first cell's. Any other charge takes the change of the nearest one that was repeated without a trapped carrier. Counting from the valence-band top, the first cell alone gave (+1/0) at 1.40 eV.", "At the level (+1/0) the electron is localised on a single Zr (one with 4 P neighbours). Its energy is taken from the orbital that it fills, in the distorted cell with that orbital empty, since r²SCAN would spread it out, and moves with the conduction-band bottom from r²SCAN to HSE06. It isn't known whether the defect can turn negative, since no starting structure put a second electron into the first one's distortion.", "At a charge of +1, it has 4 P at 2.55 Å, where In had 4 P at 2.54 Å. At a charge of 0 the defect has the localised electron. 84% of its orbital is on one Zr. The Zr's 4 bonds to P, of 2.55 Å, hardly change. Farther out, four In at 4.03 Å move most, by 0.06 Å.", "These energies put the crystal 14 meV per atom above its competing phases of other formulas, which is within the functional's error, so it is taken as level with them, which narrows the chemical potentials' range or fixes them.", "At a charge of 0 the defect can capture a hole from the valence-band top, which frees 1.43 eV. The atoms then move, by 1.5 amu^½ Å in mass-weighted distance, and give 0.15 eV to phonons, so the emission peaks at 1.28 eV. Of that relaxation, 0.06 eV is the correction for the cell's size, mostly for the ions' polarisation beyond it. The motion and its forces are only those within the cell. By the forces that set off that motion, the phonons' mean energy is 40 meV, and so the Huang–Rhys factor is 3.6. That makes the band 0.18 eV wide at half its height in the cold, and 0.22 eV at 300 K. The two states' parabolas cross 2.8 eV up, which is the classical barrier to capture without light. Any error in HSE06's gap passes into these energies. Stiff modes rule the phonons' mean energy, so the Huang–Rhys factor is a lower bound. This isn't the light of a transition within Zr's own d or f shells, which wasn't calculated. In our tests of an earlier version of this method in GaN, emission peaks were 0.15 to 0.9 eV too low, or 4 to 26% of its gap.", "Where Zr has a partly filled d or f shell, its levels are less sure, since r²SCAN misplaces such a shell.", "With the Fermi level at the valence-band top, the formation energy is 10.86 eV at a charge of −3. By these runs that charge is never stable, and in a larger cell the defect may not keep it.", "At a charge of −2, where it isn't stable, the last carriers may be the band's own, which only so small a cell holds near the defect.", "The chemical potentials rest on energies at 0 K in r²SCAN, by our DFT code, of the elements, the host and any competing phases, each relaxed within its symmetry and searched for lower magnetic states in small cells. Those phases were picked from lists of known and predicted crystals by earlier calculations and learned potentials' estimates, so one may have been missed. Unmeasured cells that seem to be only the host with a little of the guest weren't counted.", "The formation energy depends only on the difference between the two chemical potentials, and other pairs may give the same."], "on HSE06": ["Our DFT code then relaxed the perfect cell and seven of the defect's structures in HSE06, on the same lattice. The perfect cell's atoms hardly moved. The valence-band top and the gap of 2.27 eV are HSE06's by our DFT code for the crystal's own cell, whose atoms were relaxed likewise, but on a k-mesh and with its symmetry kept. That hardly changed the gap.", "At each structure's end our DFT code searched for a lower electronic state, with the net spin free. The atoms were held in that search, so it can miss a state that is lower only once they have moved. At a charge of −3 it found a state 0.26 eV lower, with a net moment of 2.0 μB, which isn't counted, since a carrier is in a band or a wide orbital there, which gains too much by exchange with itself in so small a cell.", "With r²SCAN, VASP also relaxed the states that are stable or nearly so in a larger supercell, of 96 atoms whose images lie 13.9 Å apart, and corrected them likewise. That changed their energies by +0.06 eV at +1, +0.08 eV at 0 and +0.09 eV at −1. HSE06 wasn't run in that cell, and its energies at those charges are given the same changes. Any other charge takes the change of the nearest one that was repeated without a trapped carrier. Where its own electron is spread and not trapped, that state takes the change of the one without it.", "As the Fermi level rises through the gap, the defect's charge goes from +1 to 0, then −1. (+1/0) lies 1.47 eV above the valence-band top and 0.79 eV below the conduction-band bottom. (0/−1) lies 2.26 eV above the valence-band top and 0.01 eV below the conduction-band bottom.", "Counting from the valence-band top, the study from r²SCAN's energies, in the same gap, has (+1/0) at 1.43 eV. That study's energy at a charge of 0 isn't plain r²SCAN's, whose self-interaction tends to spread a carrier. The trapped electron's energy is taken from its orbital, as calculated in the same structure without that carrier.", "At a charge of +1, it has 4 P at 2.53 Å, where In had 4 P at 2.54 Å. At a charge of 0, with one unpaired electron and 70% of the atoms' spin on one Zr, it has 4 P at 2.55 Å, where In had 4 P at 2.54 Å. At a charge of −1, with two unpaired electrons and 57% of the atoms' spin on one Zr, it has 4 P at 2.55 Å, where In had 4 P at 2.54 Å.", "The defect's own relaxation in HSE06 gained 0.02 eV at +1, 0.00 eV at 0, 0.01 eV at −1, 0.01 eV at −2 and 0.02 eV at −3. With self-interaction taken out, the study in r²SCAN traps an electron 0.84 eV from the conduction-band bottom, at a charge of 0. Methods can differ by half an eV or more on such a carrier, even on one structure.", "At a charge of 0 the defect can capture a hole from the valence-band top, which frees 1.47 eV. The atoms then move, by 1.4 amu^½ Å in mass-weighted distance, and give 0.16 eV to phonons, so the emission peaks at 1.31 eV. Of that relaxation, 0.06 eV is the correction for the cell's size, mostly for the ions' polarisation beyond it. The motion and its forces are only those within the cell. By the forces that set off that motion, the phonons' mean energy is 41 meV, and so the Huang–Rhys factor is 3.9. That makes the band 0.19 eV wide at half its height in the cold, and 0.23 eV at 300 K. The two states' parabolas cross 2.7 eV up, which is the classical barrier to capture without light. Any error in HSE06's gap passes into these energies. Stiff modes rule the phonons' mean energy, so the Huang–Rhys factor is a lower bound. This isn't the light of a transition within Zr's own d or f shells, which wasn't calculated. This hybrid's light, as it's calculated here, wasn't checked against measurement.", "Where Zr has a partly filled d or f shell, its levels are less sure, since its starting structures and spins come from semilocal functionals, and a hybrid too can misplace such a shell.", "No starting structure put a second electron into the first one's distortion, so a state with two may lie lower than any here, which would deepen its level or add one.", "The level (0/−1) lies so near the conduction-band bottom that the charge −1 may not be stable."], "on DD-RSH-CAM": ["Our DFT code then relaxed the perfect cell and seven of the defect's structures in DD-RSH-CAM, on the same lattice. The perfect cell's atoms moved by up to 0.01 Å, which gained 0.00 eV, and the defect's structures were given the same moves beforehand. The valence-band top and the gap of 2.38 eV are DD-RSH-CAM's by our DFT code for the crystal's own cell, whose atoms were relaxed likewise, but on a k-mesh and with its symmetry kept. That hardly changed the gap. DD-RSH-CAM's share of exact exchange falls from 100% at short range to 12% at long range, which is the inverse of the crystal's electronic permittivity, and is half way between at 0.4 Å.", "At each structure's end our DFT code searched for a lower electronic state, with the net spin free. The atoms were held in that search, so it can miss a state that is lower only once they have moved. At a charge of −3 it found a state 0.28 eV lower, with a net moment of 2.0 μB, which isn't counted, since a carrier is in a band or a wide orbital there, which gains too much by exchange with itself in so small a cell.", "With r²SCAN, VASP also relaxed the states that are stable or nearly so in a larger supercell, of 96 atoms whose images lie 13.9 Å apart, and corrected them likewise. That changed their energies by +0.06 eV at +1, +0.08 eV at 0 and +0.09 eV at −1. DD-RSH-CAM wasn't run in that cell, and its energies at those charges are given the same changes. Any other charge takes the change of the nearest one that was repeated without a trapped carrier. Where its own electron is spread and not trapped, that state takes the change of the one without it.", "As the Fermi level rises through the gap, the defect's charge goes from +1 to 0, then −1. (+1/0) lies 1.55 eV above the valence-band top and 0.83 eV below the conduction-band bottom. (0/−1) lies 2.32 eV above the valence-band top and 0.05 eV below the conduction-band bottom.", "Counting from the valence-band top, the study from r²SCAN's energies, in HSE06's gap of 2.3 eV, has (+1/0) at 1.43 eV. That puts (+1/0) 0.84 eV below HSE06's conduction-band bottom. That study's energy at a charge of 0 isn't plain r²SCAN's, whose self-interaction tends to spread a carrier. The trapped electron's energy is taken from its orbital, as calculated in the same structure without that carrier.", "At a charge of +1, it has 4 P at 2.52 Å, where In had 4 P at 2.54 Å. At a charge of 0, with one unpaired electron and 70% of the atoms' spin on one Zr, it has 4 P at 2.56 Å, where In had 4 P at 2.54 Å. At a charge of −1, with two unpaired electrons and 57% of the atoms' spin on one Zr, it has 4 P at 2.55 Å, where In had 4 P at 2.54 Å.", "The defect's own relaxation in DD-RSH-CAM gained 0.02 eV at +1, 0.00 eV at 0, 0.02 eV at −1, 0.02 eV at −2 and 0.02 eV at −3. With self-interaction taken out, the study in r²SCAN traps an electron 0.84 eV from the conduction-band bottom, at a charge of 0. Methods can differ by half an eV or more on such a carrier, even on one structure.", "At a charge of 0 the defect can capture a hole from the valence-band top, which frees 1.55 eV. The atoms then move, by 1.4 amu^½ Å in mass-weighted distance, and give 0.17 eV to phonons, so the emission peaks at 1.38 eV. Of that relaxation, 0.06 eV is the correction for the cell's size, mostly for the ions' polarisation beyond it. The motion and its forces are only those within the cell. By the forces that set off that motion, the phonons' mean energy is 42 meV, and so the Huang–Rhys factor is 4.0. That makes the band 0.20 eV wide at half its height in the cold, and 0.24 eV at 300 K. The two states' parabolas cross 2.8 eV up, which is the classical barrier to capture without light. Any error in DD-RSH-CAM's gap passes into these energies. Stiff modes rule the phonons' mean energy, so the Huang–Rhys factor is a lower bound. This isn't the light of a transition within Zr's own d or f shells, which wasn't calculated. This hybrid's light, as it's calculated here, wasn't checked against measurement.", "Where Zr has a partly filled d or f shell, its levels are less sure, since its starting structures and spins come from semilocal functionals, and a hybrid too can misplace such a shell.", "No starting structure put a second electron into the first one's distortion, so a state with two may lie lower than any here, which would deepen its level or add one.", "The level (0/−1) lies so near the conduction-band bottom that the charge −1 may not be stable."]}, "run_times": ["HSE06 single point, with a search for lower states, in our DFT code, 2 runs (48 atoms): 59 to 66 s each on 8 vCPUs (AMD EPYC, Intel Xeon).", "HSE06 relaxation, with a search for lower states, in our DFT code, 8 runs (48 atoms): 31 to 890 s each on 8 vCPUs (AMD EPYC, Intel Xeon).", "HSE06 band edges of the host in our DFT code (4 atoms): 3 s on 16 vCPUs (AMD EPYC).", "HSE06 relaxation of the host's own cell in our DFT code (4 atoms): 10 s on 8 vCPUs (Intel Xeon).", "HSE06 band edges of the host in our DFT code (4 atoms): 5 s on 8 vCPUs (AMD EPYC).", "DD-RSH-CAM single point, with a search for lower states, in our DFT code, 2 runs (48 atoms): 50 to 85 s each on 8 vCPUs (AMD EPYC).", "DD-RSH-CAM relaxation, with a search for lower states, in our DFT code, 8 runs (48 atoms): 56 to 1,455 s each on 8 vCPUs (AMD EPYC, Intel Xeon).", "DD-RSH-CAM band edges of the host in our DFT code (4 atoms): 5 s on 16 vCPUs (AMD EPYC).", "DD-RSH-CAM relaxation of the host's own cell in our DFT code (4 atoms): 28 s on 8 vCPUs (Intel Xeon).", "DD-RSH-CAM band edges of the host in our DFT code (4 atoms): 12 s on 8 vCPUs (Intel Xeon).", "HSE06 single point of a reference in our DFT code, 2 runs (1 to 2 atoms): 15 to 18 s each on 8 vCPUs (AMD EPYC).", "r²SCAN single point, with a search for lower states, in our DFT code, 3 runs (48 atoms): 45 to 128 s each on 8 vCPUs (Intel Xeon).", "r²SCAN single point of a reference in our DFT code, 2 runs (1 to 2 atoms): 4 to 13 s each on 8 vCPUs (AMD EPYC, Intel Xeon)."]}